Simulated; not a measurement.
{"material": "P4/mmm MnIr(110) on C2/m TaSb₂(20-1)", "family": "joints between two conductors", "design": {"substrate": "TaSb2", "film": "MnIr", "fit": 1}, "method": "One abrupt interface between two stoichiometric slabs in vacuum, at 0 K, with the film strained to the substrate. Indices are on the axes of each space group's standard setting. Each crystal was relaxed beforehand in r²SCAN+rVV10 in VASP. The learned potential PET-MAD ranked its faces and endings, and with D3 chose the arrangement, and but for magnetic metals and some other magnets set the film's thinning and inner displacements and each slab's far face, which DFT holds as they are. r²SCAN+rVV10 in our DFT code (PAW, 480 eV, dipole correction) relaxed up to 6 Å on each side of the interface, and the same atoms of each slab alone, for up to three pairs of endings. The values are those of the pair with the highest work of separation less the cost of its two cuts, which is the potential's less what the bare slabs gain in DFT.", "check_against_measurements": {"summary": "The works were compared with published values for 30 pairs. The 6 pairs of solid elements, whose values rest on estimated surface energies, were 0.27 J/m² off (root mean square), but the 24 of a metal on a carbide, nitride or boride, mostly measured as liquid drops and then raised by 28% (the median by which the solid metals' calculated surface energies exceed their liquids' measured surface tensions), were 1.3 J/m² too high on average, and their differences hardly beat predicting none (1.15 against 1.26 J/m²). The work functions of 41 faces, nearly all of elements, were 0.31 eV off, and 0.11 eV too low on average. Works between other compounds, and the distance, are unchecked. About a fifth of the library was added after this comparison: most of its magnets, ordered alloys and semimetals, every crystal of over 24 atoms, and those with Pr, Nd or a noble gas.", "properties": {"work of separation": {"bar": "missed, with an error in a change of 1.18 J/m², against a bar of 0.45 and 1.44 for predicting no change", "least_change_taken_as_resolved": "1.45 J/m²"}, "contact potential": {"bar": "missed, with an error in a change of 0.41 eV, against a bar of 0.30 and 0.82 for predicting no change", "least_change_taken_as_resolved": "0.45 eV"}}}, "warnings": ["r²SCAN often makes a magnetic metal's moments too large, as it may MnIr's.", "Nothing tests how far the two crystals would react in time, or whether this interface could be grown. Other faces, endings or oxygen contents can give very different values."], "caution": "Some of these results are doubtful; see the notes after them.", "substrate": {"formula": "TaSb2", "space_group": "C2/m", "lattice_lengths_A": [10.245, 3.672, 8.328], "face": "(20-1)", "cells_in_the_ending": 1, "outer_planes_before_relaxing": "Sb, Sb at 0.3 Å, Ta at 1.0 Å, Ta at 2.1 Å", "on_the_relaxed_bare_face": "each element's outermost atom lies at a depth of 0.0 Å for Sb and 1.0 Å for Ta", "bare_work_function_eV": 4.88}, "film": {"formula": "MnIr", "space_group": "P4/mmm", "lattice_lengths_A": [2.728, 2.728, 3.598], "face": "(110)", "cells_in_the_ending": 1, "outer_planes_before_relaxing": "MnIr, MnIr at 1.9 Å", "on_the_relaxed_bare_face": "each element's outermost atom lies at a depth of 0.0 Å for Mn and 0.1 Å for Ir", "note": "The lattice lengths are the unstrained crystal's, and the bare levels the strained film's.", "bare_work_function_eV": 4.91}, "fit": "4 cells of MnIr(110) on 2 of TaSb₂(20-1), with [1-10] along [010], in 53.1 Å² and 84 atoms; the film is strained by +0.5% and −4.8% in the plane and +2.4% along its normal", "values": {"work_of_separation_J_per_m2": 3.0, "shortest_distance_across_A": 2.53, "contact_potential_eV": 0.03}, "standard_errors": {}, "definitions": {"work_of_separation_J_per_m2": "The energy to part the interface into two relaxed slabs, with the film still strained.", "shortest_distance_across_A": "The shortest distance between an atom of the substrate and one of the film.", "contact_potential_eV": "The film's work function less the substrate's, on the bare faces that join."}, "search": ["the learned potential PET-MAD, with D3's dispersion, relaxed 32 placings, and has a work of separation of 3.00 J/m² for this one", "TaSb₂ ends, before relaxing and in one cell of its face, in Sb, Sb at 0.3 Å, Ta at 1.0 Å, Ta at 2.1 Å", "MnIr ends, before relaxing and in one cell of its face, in MnIr, MnIr at 1.9 Å", "MnIr's (110) is (100) on the fcc-like axes that are often used for it", "the potential has no spin, and was given V in place of Mn", "in the search, magnetic MnIr kept its bulk's structure throughout"], "other_endings": [], "bonding": "shortest distance across 2.53 Å (Ir–Sb, the film's atom first); contacts within 1.17 times their covalent radii and 0.7 Å of both atoms' shortest: Ir–Sb 11.3 per nm² at 2.53–2.78 Å, Mn–Sb 7.5 per nm² at 2.71–2.94 Å, Mn–Ta 5.6 per nm² at 3.21–3.44 Å, Ir–Ta 3.8 per nm² at 3.39 Å", "magnetism": ["bulk MnIr is antiferromagnetic, with 3.4 µB on Mn, which came lowest from 6 collinear starts in VASP's r²SCAN before it was relaxed, by 252 meV for each magnetic atom; longer and non-collinear orders weren't tried, and the real crystal's may differ", "in our DFT code's spheres, which differ from VASP's, its magnetic atoms nearest the interface have 3.6 to 3.8 µB on Mn, against 3.8 µB on Mn at the bare face; inside the slab they have 3.2 to 3.3 µB on Mn", "MnIr's cells are counted as magnetic ones, and its slab's moments needn't cancel", "with spins started as in the bulk, the joined cell has 0.8 µB, and its parts 0.3"], "moments_of_the_structures_atoms_bohr_magnetons": [-0.0, 0.0, 0.0, -0.0, -0.0, 0.0, 0.0, 0.0, -0.0, -0.01, -0.0, -0.0, -0.0, -0.0, 0.04, 0.06, -0.01, -0.02, -0.0, -0.0, -0.0, -0.0, -0.0, 0.0, 0.0, 0.0, -0.0, 0.01, -0.0, -0.0, 0.0, 0.01, 0.02, -0.05, -0.01, 0.0, 0.01, -3.77, 3.46, 0.15, -0.03, -3.28, 3.28, 0.05, -0.14, -3.35, 3.59, 0.01, 0.01, -3.77, 3.45, 0.14, -0.04, -3.25, 3.24, 0.05, -0.13, -3.3, 3.79, 0.01, 0.02, -3.77, 3.45, 0.14, -0.04, -3.27, 3.27, 0.06, -0.12, -3.35, 3.55, 0.08, 0.02, -3.77, 3.46, 0.15, -0.04, -3.29, 3.34, 0.06, -0.14, -3.42, 3.6, 0.09], "structure": {"cell_A": [[3.672, 0.0, 0.0], [0.0, 14.468, 0.0], [0.0, 0.0, 38.4]], "symbols": "Sb Sb Ta Ta Sb Sb Sb Sb Ta Ta Sb Sb Sb Sb Ta Ta Sb Sb Sb Sb Ta Ta Sb Sb Sb Sb Ta Ta Sb Sb Sb Sb Ta Ta Sb Sb Ir Mn Mn Ir Ir Mn Mn Ir Ir Mn Mn Ir Ir Mn Mn Ir Ir Mn Mn Ir Ir Mn Mn Ir Ir Mn Mn Ir Ir Mn Mn Ir Ir Mn Mn Ir Ir Mn Mn Ir Ir Mn Mn Ir Ir Mn Mn Ir", "substrate_atoms": 36, "positions_from_the_learned_potential_A": [[3.67, 6.51, 6.54], [3.67, 2.45, 6.79], [1.83, 4.56, 7.66], [3.67, 0.16, 8.72], [1.83, 2.24, 9.27], [3.67, 5.35, 9.69], [1.84, 7.21, 11.63], [1.84, 3.08, 11.96], [3.67, 5.16, 12.59], [1.84, 0.8, 13.74], [3.67, 2.88, 14.38], [1.84, 5.99, 14.7], [1.84, 0.6, 16.56], [0.0, 3.78, 16.98], [1.84, 5.83, 17.63], [0.0, 1.44, 18.55], [1.83, 3.46, 19.44], [0.0, 6.59, 19.79], [1.83, 13.74, 6.54], [1.83, 9.69, 6.79], [3.67, 11.8, 7.66], [1.83, 7.39, 8.72], [3.67, 9.47, 9.27], [1.83, 12.58, 9.69], [3.67, 14.44, 11.63], [3.67, 10.31, 11.96], [1.84, 12.39, 12.59], [0.0, 8.04, 13.74], [1.84, 10.11, 14.38], [0.0, 13.22, 14.7], [0.0, 7.89, 16.78], [1.84, 10.85, 17.13], [3.67, 12.98, 17.58], [1.84, 8.64, 19.05], [0.0, 10.75, 19.78], [1.84, 13.95, 19.49], [0.01, 14.12, 31.86], [1.84, 12.32, 31.86], [0.01, 12.32, 29.88], [1.84, 14.12, 29.88], [0.01, 14.12, 27.91], [1.84, 12.32, 27.91], [0.01, 12.32, 25.93], [1.84, 14.12, 25.93], [0.01, 14.12, 23.96], [1.84, 12.32, 23.96], [0.01, 12.32, 21.98], [1.84, 14.12, 21.98], [0.01, 3.27, 31.86], [1.84, 1.46, 31.86], [0.01, 1.46, 29.88], [1.84, 3.27, 29.88], [0.01, 3.27, 27.91], [1.84, 1.46, 27.91], [0.01, 1.46, 25.93], [1.84, 3.27, 25.93], [0.01, 3.27, 23.96], [1.84, 1.46, 23.96], [0.01, 1.46, 21.98], [1.84, 3.27, 21.98], [0.01, 6.89, 31.86], [1.84, 5.08, 31.86], [0.01, 5.08, 29.88], [1.84, 6.89, 29.88], [0.01, 6.89, 27.91], [1.84, 5.08, 27.91], [0.01, 5.08, 25.93], [1.84, 6.89, 25.93], [0.01, 6.89, 23.96], [1.84, 5.08, 23.96], [0.01, 5.08, 21.98], [1.84, 6.89, 21.98], [0.01, 10.51, 31.86], [1.84, 8.7, 31.86], [0.01, 8.7, 29.88], [1.84, 10.51, 29.88], [0.01, 10.51, 27.91], [1.84, 8.7, 27.91], [0.01, 8.7, 25.93], [1.84, 10.51, 25.93], [0.01, 10.51, 23.96], [1.84, 8.7, 23.96], [0.01, 8.7, 21.98], [1.84, 10.51, 21.98]], "relaxed_positions_A": [[3.67, 6.51, 6.54], [3.67, 2.45, 6.79], [1.83, 4.56, 7.66], [3.67, 0.16, 8.72], [1.83, 2.24, 9.27], [3.67, 5.35, 9.69], [1.84, 7.21, 11.63], [1.84, 3.08, 11.96], [3.67, 5.16, 12.59], [1.84, 0.8, 13.74], [3.67, 2.88, 14.38], [1.84, 5.99, 14.7], [1.84, 0.6, 16.62], [0.0, 3.76, 17.02], [1.84, 5.83, 17.67], [-0.0, 1.45, 18.65], [1.84, 3.46, 19.5], [0.0, 6.6, 19.81], [1.83, 13.74, 6.54], [1.83, 9.69, 6.79], [3.67, 11.8, 7.66], [1.83, 7.39, 8.72], [3.67, 9.47, 9.27], [1.83, 12.58, 9.69], [3.67, 14.44, 11.63], [3.67, 10.31, 11.96], [1.84, 12.39, 12.59], [0.0, 8.04, 13.74], [1.84, 10.11, 14.38], [0.0, 13.22, 14.7], [0.0, 7.88, 16.76], [1.84, 10.89, 17.14], [3.67, 13.0, 17.62], [1.84, 8.63, 18.97], [0.0, 10.75, 19.78], [1.84, 13.95, 19.57], [0.01, 14.11, 31.8], [1.84, 12.3, 31.8], [0.01, 12.3, 29.82], [1.84, 14.11, 29.82], [0.01, 14.11, 27.85], [1.84, 12.3, 27.85], [0.01, 12.28, 25.88], [1.84, 14.1, 25.92], [0.01, 14.11, 23.98], [1.84, 12.27, 23.93], [0.01, 12.38, 21.97], [1.84, 14.13, 22.09], [0.01, 3.26, 31.8], [1.84, 1.45, 31.8], [0.01, 1.45, 29.82], [1.84, 3.26, 29.82], [0.01, 3.26, 27.85], [1.84, 1.45, 27.85], [0.01, 1.45, 25.92], [1.84, 3.27, 25.91], [0.01, 3.25, 23.96], [1.84, 1.45, 24.0], [0.01, 1.44, 21.85], [1.84, 3.23, 22.05], [0.01, 6.88, 31.8], [1.84, 5.07, 31.8], [0.01, 5.07, 29.82], [1.84, 6.88, 29.82], [0.01, 6.88, 27.85], [1.84, 5.07, 27.85], [0.01, 5.08, 25.88], [1.84, 6.89, 25.87], [0.0, 6.88, 23.86], [1.84, 5.09, 23.95], [0.01, 4.99, 21.99], [1.84, 6.88, 21.88], [0.01, 10.49, 31.8], [1.84, 8.68, 31.8], [0.01, 8.68, 29.82], [1.84, 10.49, 29.82], [0.01, 10.49, 27.85], [1.84, 8.68, 27.85], [0.01, 8.69, 25.86], [1.84, 10.48, 25.86], [0.0, 10.48, 23.84], [1.84, 8.69, 23.87], [0.0, 8.68, 21.87], [1.84, 10.48, 21.8]], "largest_force_eV_per_A": 0.078}, "notes_on_the_results": {"warnings": ["TaSb₂ has few states at its Fermi level, which its faces, strain or doping can therefore move, and it's calculated without spin–orbit coupling."]}, "run_times": ["structure search with the learned potential PET-MAD and D3 (84 atoms): 76 s on 16 vCPUs (Intel Xeon).", "r²SCAN+rVV10 relaxation of a slab in our DFT code, 3 runs (36 to 84 atoms): 51 to 793 s each on 16 vCPUs (AMD EPYC, Intel Xeon).", "r²SCAN+rVV10 single point of a slab in our DFT code, 2 runs (48 to 84 atoms): 98 to 246 s each on 60 vCPUs (AMD EPYC, Intel Xeon).", "r²SCAN+rVV10 single point of a slab in our DFT code (36 atoms): 69 s on 16 vCPUs (AMD EPYC)."]}